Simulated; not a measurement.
{"formula": "CrMoO4", "space_group": "Cmm2", "property": "magnetic ground state among collinear orders", "method": {"name": "r²SCAN", "program": "dft", "known_error": "On insulators without a U in our tests, it told rightly whether a magnet has a net moment or is an antiferromagnet in 124 of 135, missed measured ordered moments by 0.4 μB on average, and gave an order to 9 of 22 that really have none. Its competing phases and elements may have used any of our builds. Put on one zero, their energies agreed within 0.13 meV per atom in nine of ten, but about one magnetic run in fifty ended in another state."}, "notes": ["The moments are spins alone, and a site's is that within a sphere whose radius is about 0.4 of its atom's shortest bond.", "A label such as Cr1 counts that element's sites, in the structure's order."], "caution": "Some of these results are doubtful; see the notes after them.", "structure": {"cell": {"a": 6.454, "b": 6.693, "c": 5.769}, "sites": [["Cr", "2a", 0, 0, 0], ["Cr", "2a", 0, 0, 0.497], ["Mo", "2b", 0, 0.5, 0.23], ["Mo", "2b", 0, 0.5, 0.7672], ["O", "4d", 0.2039, 0, 0.7496], ["O", "4d", 0.2053, 0, 0.2472], ["O", "4e", 0, 0.2835, 0.9985], ["O", "4e", 0, 0.3051, 0.4984]], "relaxed_in": "r²SCAN", "starting_structure": "a calculated one from the Materials Project"}, "values": {"magnetic_order": "antiferromagnetic", "kind_of_order_is_decided_in_this_method": true, "net_moment_μB_per_formula_unit": 0.0, "site_moments_μB": {"Cr1": [2.22, -2.22], "Cr2": [2.33, -2.33]}, "list_of_orders_from_another_structure_or_filling": [{"order": "spins opposed in all of the Cr–Cr pairs at 2.88 Å, half of the Cr–Mo pairs at 3.53 Å, half at 3.64 Å and none of the Cr–Cr pairs at 4.65 Å (0.3 μB on Mo)", "energy_meV_per_magnetic_atom": -52}, {"order": "spins opposed in all of the Cr–Cr pairs at 2.88 Å, half of the Cr–Mo pairs at 3.53 Å, half at 3.64 Å and all of the Cr–Cr pairs at 4.65 Å (0.3 μB on Mo)", "energy_meV_per_magnetic_atom": -44}, {"order": "the ground state's order (spins opposed in half of the Cr–Cr pairs at 2.88 Å and all at 4.65 Å)", "energy_meV_per_magnetic_atom": -8.8}, {"order": "parallel spins (0.2 μB on Mo)", "energy_meV_per_magnetic_atom": 0}]}, "ground_state": {"method": "r²SCAN", "program": "dft", "energy_above_hull_meV_per_atom": 17}, "notes_on_the_results": {"notes": ["By their coarse meshes of k-points, the list's energies can be several meV off.", "The runs in the list of orders had another structure, spin state or filling of the orbitals than the ground state, so their energies don't measure the coupling of its spins.", "The crystal's structure is within 0.1 Å of space group Cmmm.", "The crystal's relaxation began in space group Cmmm with 6 atoms in the primitive cell, and didn't keep that symmetry.", "The crystal lies 17 meV per atom above another structure of this formula, one from our own calculations in space group C2/m.", "Spins are opposed in all of the Cr1–Cr2 pairs at 2.87 Å and in none at 2.90 Å.", "This is the lowest state found from 24 collinear starts. The list's distances and energies, per Cr, are from rougher runs with fewer k-points, on one structure close to the final one. With the two compared states relaxed and with the full k-points, this state lies 32 meV per Cr below parallel spins. The order that is lowest in the list ends 121 meV per Cr above this one. It seems to lack the change of structure that this one has. So that difference may be no coupling of the spins, and the pattern of the opposed spins is in doubt. The list leaves out further states, from −6.7 up.", "This order ends lower than in the list, after a relaxation that shifts atoms by up to 0.11 Å.", "Parallel spins gain 105 meV per Cr by a distortion that changes the crystal's symmetry, to which an opposed order led, and the comparison allows for that.", "Without a U, the gap in r²SCAN of a compound with moments on an open d shell can be several times too narrow."]}}